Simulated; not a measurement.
{"formula": "AgBi6O4(PO4)4", "space_group": "P-1", "property": "relaxed structure and formation energy", "method": {"name": "r²SCAN", "program": "dft", "known_error": "On oxides and halides in our tests, it missed measured formation enthalpies by 0.07 eV per atom and volumes by 1% on average. Its competing phases and elements may have used any of our builds. Put on one zero, their energies agreed within 0.13 meV per atom in nine of ten, but about one magnetic run in fifty ended in another state."}, "notes": ["A learned potential took the relaxation's first steps, and DFT finished it. No distortion of lower symmetry was looked for, except any that an order of spins or orbitals brings, so the crystal may be unstable against one.", "The values with spin–orbit coupling rest on a further run, with no atom moved and the spins started along c. All the others leave it out. In our tests on four compounds of Pb, formation energies lay 0.12 eV per atom below measured enthalpies on average without the coupling, and 0.03 below with it.", "The hull is built from a list of measured and predicted phases of these elements, in the same method. Most of those were relaxed by a learned potential and then loosely by DFT, which in a few left the potential's cell as it was.", "In our tests the cohesive energies of 22 transition metals missed by 0.4 eV per atom on average, and a compound carries its elements' errors in proportion.", "Without spin–orbit coupling, which lowers free atoms of Tl, Pb, Bi and Po, the cohesive energy is too high.", "A label such as Bi1 counts that element's sites, in the structure's order.", "The formation energy is relative to fcc Ag, rhombohedral Bi, black P (measured enthalpies usually start from red P or else from white P, which lies higher) and O₂ molecules.", "Our list of phases has no other structure of this formula, so none was compared.", "r²SCAN can choose the wrong magnetic order, or give one to a crystal that really has none."], "caution": "Some of these results are doubtful; see the notes after them.", "values": {"formation_energy_eV_per_atom": -1.846, "energy_above_hull_meV_per_atom": 0, "cohesive_energy_eV_per_atom": 4.65, "band_gap_eV": 0.74, "gap_is_direct": false, "least_direct_gap_eV": 1.02, "density_g_per_cm3": 7.13, "volume_Å3_per_atom": 13.56, "magnetic_order": "ferromagnetic", "kind_of_order_is_decided_in_this_method": false, "net_moment_μB_per_formula_unit": 1.0, "formation_energy_with_spin_orbit_eV_per_atom": -1.75, "band_gap_with_spin_orbit_eV": 0.73, "dimensions_of_bonding": 3, "is_polar": false, "nearest_neighbours_Å": {"P–O": 1.53, "Bi–O": 2.07, "Ag–O": 2.22}, "neighbours": {"Ag": "8 O (4 at 2.22 to 2.24 and 4 at 2.82 to 2.87 Å) [2 more O at 3.19 Å]", "Bi1": "5 O at 2.07 to 2.53 Å", "Bi2": "6 O at 2.16 to 2.68 Å [1 more O at 3.11 Å]", "Bi3": "9 O at 2.25 to 3.03 Å", "P1 and P2": "4 O at 1.53 to 1.56 Å", "O1": "1 P at 1.55 Å and 1 Bi at 2.38 Å (P–O–Bi 119°)", "O2 and O3": "1 P at 1.55 to 1.56 Å, 1 Ag at 2.22 to 2.24 Å (P–O–Ag 109 to 119°) and 1 Bi at 2.53 to 2.58 Å", "O4 and O5": "1 P at 1.54 to 1.55 Å and 2 Bi at 2.34 to 2.62 Å", "O6": "3 Bi (1 at 2.07, 1 at 2.25 and 1 at 2.29 Å) and 1 Ag at 2.82 Å", "O7": "1 P at 1.53 Å, 2 Bi at 2.31 and 3.03 Å and 1 Ag at 2.87 Å", "O8 and O10": "1 P at 1.53 to 1.55 Å and 2 Bi (1 at 2.28 to 2.35 and 1 at 2.68 to 2.88 Å)", "O9": "4 Bi (3 at 2.16 to 2.30 and 1 at 2.72 Å)"}, "shortest_distances_of_other_pairs_Å": {"Ag–P": 3.12, "Bi–Bi": 3.48, "Ag–Bi": 3.84}, "lowest_mixture_of_other_formulas": [{"formula": "BiPO4", "space_group": "P2_1/c", "share_of_atoms": 0.581, "formation_energy_eV_per_atom": -2.089, "structure_is_from": "the Materials Project"}, {"formula": "Bi3O3(PO4)", "space_group": "C2/m", "share_of_atoms": 0.355, "formation_energy_eV_per_atom": -1.736, "structure_is_by_analogy": true}, {"formula": "AgO", "space_group": "P2_1/c", "share_of_atoms": 0.065, "formation_energy_eV_per_atom": -0.156, "structure_is_from": "the Materials Project"}], "energy_above_that_mixture_meV_per_atom": -7}, "structure": {"cell": {"a": 6.919, "b": 7.494, "c": 9.285, "alpha": 106.36, "beta": 94.77, "gamma": 111.46}, "sites": [["Ag", "1a", 0, 0, 0], ["Bi", "2i", 0.1921, 0.7029, 0.6784], ["Bi", "2i", 0.3412, 0.1351, 0.5092], ["Bi", "2i", 0.4299, 0.7791, 0.0758], ["P", "2i", 0.0602, 0.264, 0.7683], ["P", "2i", 0.3462, 0.3957, 0.2432], ["O", "2i", 0.0593, 0.8051, 0.3994], ["O", "2i", 0.0887, 0.8254, 0.1305], ["O", "2i", 0.1221, 0.2343, 0.2352], ["O", "2i", 0.151, 0.4993, 0.8333], ["O", "2i", 0.2372, 0.1845, 0.7614], ["O", "2i", 0.3355, 0.9069, 0.8978], ["O", "2i", 0.3832, 0.3624, 0.0795], ["O", "2i", 0.351, 0.6084, 0.3173], ["O", "2i", 0.4449, 0.9656, 0.6284], ["O", "2i", 0.4822, 0.6279, 0.6546]], "relaxed_in": "r²SCAN", "before_relaxation": {"source": "a guess, made by putting other elements into another crystal's structure, and relaxing or resizing it with learned potentials", "space_group": "P-1", "cell": {"a": 6.917, "b": 7.572, "c": 9.254, "alpha": 106.69, "beta": 94, "gamma": 111.61}, "sites": [["Ag", "1a", 0, 0, 0], ["Bi", "2i", 0.1889, 0.6965, 0.6763], ["Bi", "2i", 0.3376, 0.132, 0.51], ["Bi", "2i", 0.4359, 0.7869, 0.079], ["P", "2i", 0.052, 0.264, 0.7643], ["P", "2i", 0.3443, 0.3984, 0.2526], ["O", "2i", 0.0538, 0.7984, 0.4066], ["O", "2i", 0.1088, 0.8313, 0.144], ["O", "2i", 0.1253, 0.2549, 0.2664], ["O", "2i", 0.1464, 0.4974, 0.8334], ["O", "2i", 0.2281, 0.1832, 0.7604], ["O", "2i", 0.3361, 0.9022, 0.8968], ["O", "2i", 0.3644, 0.3425, 0.0829], ["O", "2i", 0.3643, 0.6178, 0.3145], ["O", "2i", 0.4435, 0.967, 0.631], ["O", "2i", 0.4811, 0.6222, 0.6478]]}}, "notes_on_the_results": {"notes": ["Another state ties with parallel spins, which are shown by convention.", "The lowest orders that were compared lie within 1 meV per magnetic atom of each other, so in this method the crystal would order only below about 10 K, if at all, unless other pairs of spins couple more strongly.", "Through its 8 O, Ag shares edges with 6 Bi and 2 P, and corners with 2 Bi and 2 P. Through its 5 O, Bi1 shares edges with 1 Ag and 3 Bi, and corners with 1 Bi (Bi–O–Bi 119°) and 3 P. Through its 6 O, Bi2 shares a face with 1 Bi, edges with 2 Bi, and corners with 2 Bi (Bi–O–Bi 119 to 125°) and 4 P. Through its 9 O, Bi3 shares a face with 1 Bi, edges with 2 Ag, 4 Bi and 1 P, and corners with 1 Ag, 1 Bi and 4 P. Through its 4 O, P1 shares corners with 1 Ag and 6 Bi. Through its 4 O, P2 shares edges with 1 Ag and 1 Bi, and corners with 5 Bi.", "The relaxed crystal is itself among the listed phases, one built by analogy with a form of PbBi₆P₄O₂₀.", "The magnetic order is undecided, since the lowest states are too close to rank with confidence.", "The gap depends on the order: in r²SCAN and on the same k-points, another state, with opposed spins and no net moment, has a gap that is 0.09 eV wider.", "The band gap runs from the top of the valence bands at the zone-boundary point k = (0, 0.5, 0) in the majority spin to the bottom of the conduction bands at a point near k = (0.48, 0.2, −0.43) in the other. The least direct gap within one spin lies at a point near k = (0.47, 0.12, −0.25). Here k is in the reciprocal axes of the conventional cell.", "Without a U, the gap in r²SCAN of a compound with moments on an open d shell can be several times too narrow."]}, "run_times": {"relaxation_and_ground_state": ["The learned potential PET-MAD, first guess at the structure, which DFT may not use (31 atoms): 22 s on 4 vCPUs (AMD EPYC).", "r²SCAN single point, 19 runs: from 9 s (31 atoms, 36 k-points, light settings) to 90 s (62 atoms, 60 k-points, spin-polarised) on 16 vCPUs (AMD EPYC), summing to 7.8 min.", "r²SCAN relaxation (31 atoms, 60 k-points, spin-polarised, 9 steps): 69 s on 16 vCPUs (AMD EPYC).", "r²SCAN single point with band energies, 3 runs (31 atoms, spin-polarised): from 27 s (36 k-points, bands at 20 k-points) to 1.9 min (120 k-points, bands at 192 k-points) on 16 vCPUs (AMD EPYC), summing to 3.4 min.", "r²SCAN+SOC single point with band energies (31 atoms, 36 k-points, bands at 20 k-points): 78 s on 16 vCPUs (AMD EPYC).", "Together these used 3.7 vCPU-hours."]}}